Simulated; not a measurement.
{"formula": "Al3Sn(BO3)4", "space_group": "R32", "property": "magnetic ground state among collinear orders", "method": {"name": "r²SCAN", "program": "dft", "known_error": "On insulators without a U in our tests, it told rightly whether a magnet has a net moment or is an antiferromagnet in 124 of 135, missed measured ordered moments by 0.4 μB on average, and gave an order to 9 of 22 that really have none. Its competing phases and elements may have used any of our builds. Put on one zero, their energies agreed within 0.13 meV per atom in nine of ten, but about one magnetic run in fifty ended in another state."}, "notes": ["The moments are spins alone, and a site's is that within a sphere whose radius is about 0.4 of its atom's shortest bond.", "A label such as O3 counts that element's sites, in the structure's order.", "The values with spin–orbit coupling rest on a further run, with no atom moved and the spins started along c. All the others leave it out."], "caution": "Some of these results are doubtful; see the notes after them.", "structure": {"cell": {"a": 9.305, "c": 7.185}, "sites": [["Al", "9d", 0.5569, 0, 0], ["Sn", "3a", 0, 0, 0], ["B", "3b", 0, 0, 0.5], ["B", "9e", 0.4446, 0, 0.5], ["O", "9e", 0.5918, 0, 0.5], ["O", "9e", 0.8515, 0, 0.5], ["O", "18f", 0.0335, 0.2185, 0.1867]], "relaxed_in": "r²SCAN", "starting_structure": "a calculated one from the Alexandria database"}, "values": {"magnetic_order": "antiferromagnetic", "kind_of_order_is_decided_in_this_method": true, "net_moment_μB_per_formula_unit": 0.0, "site_moments_μB": {"Sn": [0.21, -0.21], "O3": [0.06, -0.06]}, "with_spin_orbit": {"sizes_of_spin_moments_μB": {"Sn": 0.21}}, "without_it_on_the_same_k_points": {"sizes_of_spin_moments_μB": {"Sn": 0.21}}, "list_of_orders": [{"order": "the ground state's order (spins opposed in half of the Sn–Sn pairs at 5.88 Å)", "energy_meV_per_magnetic_atom": -25}, {"order": "spins opposed in 2/3 of the Sn–Sn pairs at 5.88 Å", "energy_meV_per_magnetic_atom": -21}, {"order": "spins opposed in all of the Sn–Sn pairs at 5.88 Å", "energy_meV_per_magnetic_atom": -18.2}, {"order": "spins opposed in 1/3 of the Sn–Sn pairs at 5.88 Å", "energy_meV_per_magnetic_atom": -12.9}, {"order": "parallel spins", "energy_meV_per_magnetic_atom": 0}]}, "ground_state": {"method": "r²SCAN", "program": "dft", "energy_above_hull_meV_per_atom": 56}, "notes_on_the_results": {"notes": ["By their coarse meshes of k-points, the list's energies can be several meV off.", "Spins are opposed in half of the Sn–Sn pairs at 5.88 Å and in 7/8 at 7.19 Å. The spins form (001) layers 2.4 Å apart, two up and two down.", "This is the lowest state found from six collinear starts. The list's distances and energies, per Sn, are from rougher runs with fewer k-points, on the structure relaxed from parallel spins. With the full k-points, and relaxed only where that promised a gain, this state lies 25 meV per Sn below parallel spins. Relaxing this order promised next to no gain, so its structure is the one to which the parallel start relaxed. The list leaves out the state without moments, which lies at +39. In the list, the states at −12.9 and 0 are metals.", "In r²SCAN, a gap as narrow as this crystal's is often half the real one, or less.", "By the formula's charges, its Sn has a partly filled s shell, so in the real crystal those ions may split into two valences, and have no moments. In our tests the lowest forms of BaBiO₃, SrBiO₃ and BiO₂ had two Bi sites and no moments."]}}